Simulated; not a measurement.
{"formula": "Na3Ac2UTe6", "space_group": "C2/m", "property": "electric field gradients and quadrupole couplings", "method": {"name": "r²SCAN+rVV10", "program": "dft", "known_error": "In our tests on 74 crystals, none a known magnet or with a U, 83 quadrupole couplings lay typically 10% from the measured ones, but small ones can be far off, and in four salts with nearly degenerate d orbitals Fe's Mössbauer splittings were mostly 1.6 to 3 times too large."}, "notes": ["The gradients are for atoms at rest. Vzz is the tensor's principal value of largest size. A coupling is the size of eQVzz/h, for the isotope's tabulated quadrupole moment Q (Stone, IAEA, INDC(NDS)-0833, 2021). A site's number counts its element's sites in the structure's order.", "Spin–orbit coupling is left out, which can move the gradients at and beside U and Te. In our tests it moved some heavy elements' by next to nothing, and Bi's in Bi₂Se₃ by over half.", "We haven't compared a gradient at Ac with measurement, so the known error doesn't cover it.", "The gradients are those of the magnetic state, whose order, uneven filling of the orbitals or slight distortion can give a site a gradient or an asymmetry that the structure's symmetry forbids. Where it makes a site's atoms differ, the largest is given. An NQR line leaves out the hyperfine field of that order, which would split it.", "The remaining notes are on the crystal's structure and ground state.", "A partly filled 5f shell has several states in r²SCAN, and a calculation can end in one that is up to 0.1 eV per atom above the lowest, with another gap and another ranking of the magnetic orders.", "The ground state's moments on uranium are the spins alone, without the orbital moments that spin–orbit coupling brings. The real moments on uranium, and their order, may be quite different, or they may vanish.", "With moments on an open 5f shell, the gap in r²SCAN+rVV10 was typically one to two thirds of HSE06's in our tests, both without spin–orbit coupling, which may narrow them.", "With spin–orbit coupling a gap in r²SCAN+rVV10 is usually too narrow, so it needn't be nearer the real one than the gap without.", "r²SCAN+rVV10 can choose the wrong magnetic order, or give one to a crystal that really has none."], "caution": "The crystal's structure or ground state is in some doubt; see the notes after the results.", "structure": {"cell": {"a": 20.073, "b": 4.676, "c": 9.196, "beta": 101.74}, "sites": [["Na", "2a", 0, 0, 0], ["Na", "4i", 0.3326, 0, 0.6667], ["Ac", "4i", 0.3347, 0, 0.17], ["U", "2c", 0, 0, 0.5], ["Te", "4i", 0.1629, 0, 0.575], ["Te", "4i", 0.1654, 0, 0.0861], ["Te", "4i", 0.4977, 0, 0.7382]], "relaxed_in": "r²SCAN+rVV10", "starting_structure": "a calculated one from the Alexandria database"}, "values": {"sites": {"Na1": {"Vzz_1e21_V_per_m2": -0.24, "asymmetry": 0.06, "Vzz_axis": "towards a neighbouring Te", "isotope": "23Na", "quadrupole_coupling_size_MHz": 0.594, "highest_NQR_line_MHz": 0.297}, "Na2": {"Vzz_1e21_V_per_m2": 0.108, "asymmetry": 0.48, "Vzz_axis": "towards a neighbouring Te", "isotope": "23Na", "quadrupole_coupling_size_MHz": 0.27, "highest_NQR_line_MHz": 0.14}, "Ac": {"Vzz_1e21_V_per_m2": 3.67, "asymmetry": 0.43}, "U": {"Vzz_1e21_V_per_m2": null}, "Te1": {"Vzz_1e21_V_per_m2": 2.24, "asymmetry": 0.49}, "Te2": {"Vzz_1e21_V_per_m2": 1.12, "asymmetry": 0.21}, "Te3": {"Vzz_1e21_V_per_m2": -3.04, "asymmetry": 0.76}}}, "ground_state": {"method": "r²SCAN+rVV10", "program": "dft", "energy_above_hull_meV_per_atom": 6, "magnetic_order": "antiferromagnetic"}, "notes_on_the_results": {"notes": ["In 10²¹ V/m², Vzz comes out as +3.46 (asymmetry 0.09) at U. That isn't given as a value, since the f shell may be partly filled, and this calculation can't be relied on for which of its orbitals are filled.", "The remaining notes are on the crystal's structure and ground state.", "The ground state's band edges weren't searched for again with spin–orbit coupling, so its gap with that may be too wide."]}, "run_times": {"this_property": ["r²SCAN+rVV10 single point with electric field gradients (24 atoms, 48 k-points, spin-polarised): 41 min on 16 vCPUs (Intel Xeon)."]}}